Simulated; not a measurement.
{"formula": "SrAu4ZnAl2", "space_group": "R-3m", "property": "orbital make-up of the electronic states", "method": {"name": "r²SCAN, with Löwdin's projections of the states", "program": "our DFT code", "known_error": "In our tests on 61 crystals, our DFT code and VASP agreed within 0.05 eV on a centre and 1 point on a share nine times in ten, but another choice of orbitals often changes a share by 10 to 60% of itself, and typically moves a centre by 0.1 eV, or by 0.3 for an early metal's d and 0.7 for a metal's p."}, "notes": ["Our DFT code projects the states on free atoms' orbitals, made orthogonal by Löwdin's method, and our own script averages over energy, so counts and shares are approximate.", "A shell's centre is the mean energy of the middle 80% of its filled states, over all its element's atoms, and its marks are the means around their 10% and 90% points. Its count includes its share of the bonds, so a formally empty shell has one too.", "In our tests against measurement (in arXiv:1505.05245 and arXiv:2007.11150), r²SCAN put the d states of Zn and Cd 1.6 to 3.2 eV too high.", "Energies are from the Fermi level, and states are counted down to −12 eV, or −17 for Zn 3d and Al 3p. A shell may have gaps between its marks, so its centre is a mean and needn't be a level. Weight in a distant band can pull a mark far out, and the centre too.", "Densities of states are of both spins, and are converged to about 5%, except beside narrow peaks and in dips. Those at the Fermi level are averaged over about 0.1 eV, so beside a steep edge they take in its tail.", "The rest of the states lies in shells that aren't named, such as most elements' outer s, or in no orbital, as between the atoms. Most metals' empty p shells aren't projected on, so their neighbours' counts and shares take in part of that weight.", "The empty d shell of Sr is projected on for the shares, and not for the counts.", "The d shell of Sr is wide enough to take in part of the neighbours' states, so its weight at the Fermi level can be too high.", "These states are calculated without spin–orbit coupling, which would split Au 5d."], "structure": {"cell": {"a": 4.392, "c": 28.364}, "sites": [["Sr", "3a", 0, 0, 0], ["Au", "6c", 0, 0, 0.1363], ["Au", "6c", 0, 0, 0.4059], ["Zn", "3b", 0, 0, 0.5], ["Al", "6c", 0, 0, 0.2377]], "relaxed_in": "r²SCAN", "starting_structure": "a calculated one from the Alexandria database"}, "values": {"filled_shells": {"Au 5d": {"electrons_per_atom": 9.7, "centre_eV": -5.23, "lower_mark_eV": -6.8, "upper_mark_eV": -3.9}, "Zn 3d": {"electrons_per_atom": 10.0, "centre_eV": -8.08, "lower_mark_eV": -8.4, "upper_mark_eV": -6.6}, "Al 3p": {"electrons_per_atom": 2.7, "centre_eV": -3.68, "lower_mark_eV": -7.7, "upper_mark_eV": -0.6}}, "states_at_the_fermi_level_per_eV_per_atom": 0.32, "mean_states_per_eV_per_atom_in_ranges_from_the_fermi_level": {"−1.5 to 0 eV": 0.32, "−0.3 to 0 eV": 0.32, "0 to 0.3 eV": 0.32, "0 to 1.5 eV": 0.32}, "shares_at_the_fermi_level_percent": {"Al 3p": 33, "Sr 4d": 17, "Au 5d": 13, "the rest": 37}, "states_at_the_fermi_level_per_eV_per_atom_of_its_element": {"Sr 4d": 0.44, "Au 5d": 0.084, "Zn 3d": 0.006, "Al 3p": 0.42}}, "ground_state": {"method": "r²SCAN", "program": "our DFT code", "energy_above_hull_meV_per_atom": 97, "magnetic_order": "none"}, "notes_on_the_results": {"notes": ["Within 1.5 eV of the Fermi level the density of states, per eV and atom and averaged over about 0.1 eV, is highest (0.42) at +0.85 eV. Within 1.5 eV of the Fermi level it is lowest (0.26) at the upper end of that range."]}, "run_times": {"this_property": ["Our DFT code, r²SCAN single point with density of states, 2 runs (8 atoms, 10×10×10 k-mesh, 17×17×17 k-mesh for the density of states): 21 to 48 s each on 16 vCPUs.", "Of these, the runs added for the analysis of the shells (methods run: r²SCAN) used 13 vCPU-minutes.", "Of these, the runs added for the analysis of the Fermi level (methods run: r²SCAN) used 5.6 vCPU-minutes.", "A calculation may also rest on runs that weren't added for it."]}}